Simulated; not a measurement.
{"formula": "Er4Rh7Sb6", "space_group": "Im-3m", "property": "shifts of the vibrations at Γ with pressure", "method": {"name": "harmonic modes at Γ, from force constants by perturbation theory in r²SCAN, in cells with 2% less and more volume, with the shape and atoms relaxed", "program": "Our DFT code, with our own scripts for the modes and their slopes", "known_error": "In our only test on a metal, Sb, the slope was nearly twice the measured one, while in 14 insulators without moments, half of 62 measured slopes, all under 10 cm⁻¹ per GPa, were met within 0.4."}, "notes": ["A Grüneisen parameter is −d ln ν/d ln V, and a slope is that times the frequency over the bulk modulus, both at zero pressure and 0 K.", "In our tests, two codes' Grüneisen parameters differed by up to 0.15 for lines above 170 cm⁻¹, and mostly by up to 0.4 for those from 90 to 150, and none under 90 was compared. For a line near 90 cm⁻¹ that pressure softens fast, they were −5.9 and −4.4.", "In our tests on 20 non-magnetic metals in r²SCAN, 1.5 times the k-points along each axis changed the highest line's Grüneisen parameter by 3% or less in 18, and by 10 and 14% in the other two.", "The k-points can move a metal's low modes far: in our tests a denser mesh raised one by half in one metal, and made a large imaginary one real in another.", "Our tests of these vibrations against measurement had no crystal with a partly filled 4f shell in the core.", "The values leave out spin–orbit coupling.", "The remaining notes are on the crystal's structure and ground state.", "Er is calculated as trivalent, with its 4f electrons held in the core, so their moment and levels are left out. Its PAW file is pslibrary's, regenerated with an added f projector that was set by agreement with VASP.", "The ground state's values with spin–orbit coupling are our DFT code's without it, plus the changes that VASP finds in r²SCAN, since our DFT code can't add it with our PAW files that hold 4f electrons in the core."], "caution": "Some of these results are doubtful; see the notes after them.", "structure": {"cell": {"a": 8.694}, "sites": [["Er", "8c", 0.25, 0.25, 0.25], ["Rh", "2a", 0, 0, 0], ["Rh", "12d", 0.25, 0, 0.5], ["Sb", "12e", 0.317, 0, 0]], "relaxed_in": "r²SCAN", "starting_structure": "a calculated one from the Open Quantum Materials Database"}, "values": {"highest_mode_slope_cm-1_per_GPa": 2.9, "highest_mode_gruneisen_parameter": 1.83, "least_gruneisen_parameter_of_modes_from_50_cm-1": 1.3, "modes": [{"frequency_cm-1": 55, "symmetry": "T1u", "allowed_in": "infrared", "gruneisen_parameter": 2.2, "slope_cm-1_per_GPa": 0.9, "kinetic_energy_and_motion": "Er 44%, Rh 29%, Sb 27%"}, {"frequency_cm-1": 74, "symmetry": "T2u", "allowed_in": "neither Raman nor infrared", "gruneisen_parameter": 2.2, "slope_cm-1_per_GPa": 1.2, "kinetic_energy_and_motion": "Er 79%, Sb 20%"}, {"frequency_cm-1": 91, "symmetry": "T1g", "allowed_in": "neither Raman nor infrared", "gruneisen_parameter": 1.3, "slope_cm-1_per_GPa": 0.9, "kinetic_energy_and_motion": "Rh 72%, Sb 28%"}, {"frequency_cm-1": 92, "symmetry": "T1u", "allowed_in": "infrared", "gruneisen_parameter": 3.5, "slope_cm-1_per_GPa": 2.4, "kinetic_energy_and_motion": "Rh 67%, Er 30%"}, {"frequency_cm-1": 96, "symmetry": "A2u", "allowed_in": "neither Raman nor infrared", "gruneisen_parameter": 2.4, "slope_cm-1_per_GPa": 1.7, "kinetic_energy_and_motion": "Er 100%"}, {"frequency_cm-1": 103, "symmetry": "Eu", "allowed_in": "neither Raman nor infrared", "gruneisen_parameter": 2.3, "slope_cm-1_per_GPa": 1.8, "kinetic_energy_and_motion": "Er 100%"}, {"frequency_cm-1": 111, "symmetry": "T2g", "allowed_in": "Raman", "gruneisen_parameter": 2.0, "slope_cm-1_per_GPa": 1.6, "kinetic_energy_and_motion": "Rh 63%, Sb 37%"}, {"frequency_cm-1": 114, "symmetry": "T1u", "allowed_in": "infrared", "gruneisen_parameter": 3.4, "slope_cm-1_per_GPa": 2.9, "kinetic_energy_and_motion": "Er 57%, Rh 36%"}, {"frequency_cm-1": 134, "symmetry": "T2u", "allowed_in": "neither Raman nor infrared", "gruneisen_parameter": 2.1, "slope_cm-1_per_GPa": 2.1, "kinetic_energy_and_motion": "Rh 100%"}, {"frequency_cm-1": 136, "symmetry": "T1u", "allowed_in": "infrared", "gruneisen_parameter": 1.9, "slope_cm-1_per_GPa": 1.9, "kinetic_energy_and_motion": "Rh 36%, Er 34%, Sb 31%"}, {"frequency_cm-1": 142, "symmetry": "Eg", "allowed_in": "Raman", "gruneisen_parameter": 1.5, "slope_cm-1_per_GPa": 1.6, "kinetic_energy_and_motion": "Sb 64%, Rh 36%"}, {"frequency_cm-1": 156, "symmetry": "A2g", "allowed_in": "neither Raman nor infrared", "gruneisen_parameter": 2.1, "slope_cm-1_per_GPa": 2.4, "kinetic_energy_and_motion": "Rh 100%; stretches Rh–Sb"}, {"frequency_cm-1": 162, "symmetry": "T1g", "allowed_in": "neither Raman nor infrared", "gruneisen_parameter": 1.9, "slope_cm-1_per_GPa": 2.2, "kinetic_energy_and_motion": "Sb 72%, Rh 28%; stretches Rh–Sb"}, {"frequency_cm-1": 172, "symmetry": "T1u", "allowed_in": "infrared", "gruneisen_parameter": 2.46, "slope_cm-1_per_GPa": 3.1, "kinetic_energy_and_motion": "Sb 59%, Rh 41%; stretches Rh–Sb"}, {"frequency_cm-1": 179, "symmetry": "T2g", "allowed_in": "Raman", "gruneisen_parameter": 1.89, "slope_cm-1_per_GPa": 2.5, "kinetic_energy_and_motion": "Sb 63%, Rh 37%; stretches Rh–Sb"}, {"frequency_cm-1": 182, "symmetry": "T2u", "allowed_in": "neither Raman nor infrared", "gruneisen_parameter": 1.58, "slope_cm-1_per_GPa": 2.1, "kinetic_energy_and_motion": "Sb 79%, Er 20%"}, {"frequency_cm-1": 198, "symmetry": "A1g", "allowed_in": "Raman", "gruneisen_parameter": 1.73, "slope_cm-1_per_GPa": 2.5, "kinetic_energy_and_motion": "Sb 100%; stretches Rh–Sb"}, {"frequency_cm-1": 212, "symmetry": "Eg", "allowed_in": "Raman", "gruneisen_parameter": 2.0, "slope_cm-1_per_GPa": 3.1, "kinetic_energy_and_motion": "Rh 64%, Sb 36%; stretches Rh–Sb"}, {"frequency_cm-1": 218, "symmetry": "T1u", "allowed_in": "infrared", "gruneisen_parameter": 1.83, "slope_cm-1_per_GPa": 2.9, "kinetic_energy_and_motion": "Rh 58%, Sb 39%; stretches Rh–Sb"}], "bulk_modulus_GPa": 136}, "ground_state": {"method": "r²SCAN", "program": "our DFT code", "energy_above_hull_meV_per_atom": 0, "magnetic_order_without_4f_moments": "none"}, "notes_on_the_results": {"notes": ["If it's really a metal, free electrons largely hide the infrared lines.", "A separate calculation of its harmonic spectrum, by frozen waves, found no imaginary mode at its own wavevectors."]}, "run_times": {"this_property": ["Our DFT code, r²SCAN relaxation in a fixed cell, 3 runs (17 atoms, 7×7×7 k-mesh, 3 steps): 20 to 32 s each on 16 vCPUs (Intel Xeon), summing to 77 s.", "Our DFT code, r²SCAN DFPT Γ-point phonons with their ground state, 3 runs (17 atoms, 7×7×7 k-mesh): 21 to 57 min each on 16 vCPUs, summing to 2.2 h.", "Together these used 36 vCPU-hours."]}}